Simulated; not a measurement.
{"material": "amorphous Si₈₃Sr₁₇ oxynitride with 76% N", "family": "silicate glasses and oxynitrides", "design": {"base": "Si", "second": "Sr", "second_percent": 17, "third": null, "third_percent": 0, "fourth": null, "fourth_percent": 0, "nitrogen": 76}, "nominal_atomic_percent": {"N": 43.33, "O": 13.68, "Si": 35.68, "Sr": 7.31}, "method": "One cell of this glass, which learned potentials quenched from the melt and DFT then relaxed. One cell's values scatter about the glass's. Springs kept the hot anions from pairing. So fast a quench leaves more disorder than a real glass has, and the composition may really crystallise or unmix. VASP then calculated the cells in r²SCAN+rVV10 at one k-point, without spin. A cell counts as relaxed if no force is over 0.15 eV/Å. A learned potential proposes how the ions follow a strain or a field, and directions in which it slides are pinned. That can leave one cell's modulus a fifth too high. The moduli are Voigt's averages, an upper bound. Neighbours are counted within 1.32 times the cation's usual distance to its three nearest anions, and their means are over the cations. The mean bond length averages each kind of bond's median. The formation energy is from the elements' crystals and molecules, whose runs had their own cutoff and k-meshes, with no correction. The electrons' responses are plain r²SCAN's. The spectrum is of independent electrons on a finer mesh, with the empty bands raised by HSE06's shift. Tauc's line is fitted where α is 30,000 to 200,000 per cm, and no gap is given where it ends well below the cells' lowest transitions. The index is at 633 nm, from ε∞ in a finite field, with that spectrum's dispersion.", "check_against_measurements": {"summary": "Against measurements on dense films and bulk glasses of oxides and oxynitrides, this method's mean error, and its root-mean-square error in a change, were: density 1% low and 5% (45 cases); Young's modulus 18% low and 21% (29 cases); index 1% high and 3% (34 cases); dielectric constant κ 3% low and 37% (76 cases); Tauc gap 13% low and 23% (31 cases, and 1 with no value). Over amorphous materials of all sorts, they were 1% high and 2% for 50 bond lengths, and 1% high and 13% for 53 coordination numbers. No formation energy or thermal conductivity was compared.", "properties": {"density": {"bar": "met", "least_change_taken_as_resolved": "12%"}, "Young's modulus": {"bar": "missed, with an error in a change of 21% (23% among films), against a bar of 11% and 64% for predicting no change", "least_change_taken_as_resolved": "26%"}, "refractive index": {"bar": "missed, with an error in a change of 4.1% among films, against a bar of 3.5% and 19% for predicting no change", "least_change_taken_as_resolved": "7%"}, "dielectric constant κ": {"bar": "missed, with an error in a change of 37% (45% among films), against a bar of 15% and 90% for predicting no change", "least_change_taken_as_resolved": "45%"}, "Tauc gap": {"bar": "missed, with an error in a change of 23%, against a bar of 9% and 39% for predicting no change", "least_change_taken_as_resolved": "26%"}, "mean bond length": {"bar": "missed, with an error in a change of 2.7% among films, against a bar of 2% and 22% for predicting no change", "least_change_taken_as_resolved": "4%"}, "mean coordination number": {"bar": "missed, with an error in a change of 13% (15% among films), against a bar of 10% and 69% for predicting no change", "least_change_taken_as_resolved": "17%"}}}, "atoms_in_the_cell": {"N": 44, "O": 14, "Si": 36, "Sr": 8}, "density_g_per_cm3": 3.313, "youngs_modulus_gpa": 160.039, "mean_coordination": 4.659, "mean_bond_length_angstrom": 2.031, "formation_energy_ev_per_atom": -1.573, "static_dielectric_constant": 9.724, "refractive_index": 1.933, "tauc_gap_ev": 4.729, "bulk_modulus_gpa": 104.869, "shear_modulus_gpa": 64.239, "electronic_dielectric_constant": 3.632, "hse06_gap_between_levels_at_gamma_ev": 4.017, "failures": [], "structure_from_the_learned_potential": {"cubic_cell_side_angstrom": 10.862, "positions_angstrom": {"N": [[9.788, 8.361, 0.378], [2.164, 6.454, 3.094], [3.551, 6.763, 0.661], [6.476, 3.506, 3.862], [3.271, 4.238, 7.396], [0.803, 3.232, 6.695], [7.925, 7.077, 4.589], [5.674, 2.294, 6.653], [3.908, 10.393, 5.486], [5.373, 2.343, 9.614], [2.041, 0.717, 6.677], [9.215, 1.602, 10.478], [5.169, 3.977, 1.121], [8.288, 2.637, 5.771], [7.589, 1.133, 8.2], [7.982, 5.999, 1.286], [7.445, 4.243, 9.977], [3.515, 3.195, 5.217], [1.186, 7.385, 6.675], [3.381, 7.516, 5.541], [1.262, 9.836, 4.48], [0.967, 5.187, 8.717], [10.164, 7.235, 8.825], [0.591, 10.622, 10.671], [1.571, 5.176, 5.029], [3.309, 6.721, 8.583], [7.738, 8.651, 2.229], [0.862, 2.591, 0.644], [8.31, 0.611, 2.607], [5.491, 5.98, 10.201], [2.775, 3.778, 2.705], [6.99, 2.437, 1.181], [5.496, 8.51, 7.003], [5.725, 8.962, 4.166], [4.778, 0.167, 8.138], [9.499, 3.28, 8.317], [4.851, 8.802, 9.921], [9.811, 5.487, 6.666], [4.653, 1.709, 2.823], [7.667, 7.477, 10.092], [1.483, 8.555, 1.739], [10.157, 0.934, 6.969], [10.804, 7.575, 4.137], [0.928, 5.83, 0.543]], "O": [[9.824, 4.28, 0.074], [0.166, 4.399, 2.607], [3.247, 4.466, 10.162], [3.017, 9.256, 7.784], [5.844, 4.653, 6.155], [0.993, 1.671, 9.002], [8.848, 9.631, 4.481], [1.291, 8.037, 10.084], [5.786, 6.879, 2.673], [8.955, 9.758, 9.016], [10.348, 9.858, 2.505], [9.489, 8.156, 6.538], [2.181, 1.353, 3.951], [7.392, 10.839, 10.851]], "Si": [[10.452, 6.926, 7.15], [7.185, 5.877, 10.641], [2.182, 3.967, 6.039], [0.759, 1.674, 7.38], [2.698, 5.088, 8.736], [2.804, 7.638, 7.189], [1.641, 4.831, 3.322], [0.573, 6.52, 9.838], [4.312, 7.238, 9.936], [10.642, 4.357, 7.58], [8.952, 3.398, 9.913], [5.833, 2.89, 2.415], [0.271, 1.376, 10.515], [4.686, 8.763, 5.466], [8.006, 1.127, 1.059], [6.225, 3.248, 10.706], [4.986, 9.324, 8.373], [2.337, 0.074, 4.972], [6.799, 7.798, 3.525], [0.532, 9.08, 0.384], [9.283, 8.047, 4.9], [0.646, 8.928, 3.246], [4.562, 3.57, 6.527], [8.354, 7.602, 1.008], [8.75, 9.888, 2.829], [8.849, 1.996, 7.246], [0.358, 4.167, 0.92], [3.354, 2.493, 3.61], [5.871, 1.55, 8.232], [6.773, 3.278, 5.515], [2.0, 6.92, 1.465], [8.292, 0.317, 9.52], [3.469, 10.782, 7.098], [9.093, 8.233, 9.681], [1.588, 6.949, 4.897], [4.329, 5.217, 0.354]], "Sr": [[0.422, 9.717, 7.979], [4.507, 5.527, 3.977], [4.859, 8.917, 1.624], [8.708, 4.973, 3.413], [3.28, 2.145, 0.376], [7.231, 6.565, 7.13], [10.289, 1.153, 4.362], [6.256, 0.489, 4.576]]}}, "structure_relaxed_by_dft": {"cubic_cell_side_angstrom": 10.856, "positions_angstrom": {"N": [[9.783, 8.369, 0.372], [2.159, 6.461, 3.093], [3.543, 6.752, 0.664], [6.471, 3.505, 3.854], [3.272, 4.229, 7.398], [0.797, 3.226, 6.676], [7.897, 7.077, 4.594], [5.68, 2.288, 6.646], [3.913, 10.387, 5.487], [5.345, 2.351, 9.585], [2.044, 0.719, 6.679], [9.208, 1.603, 10.463], [5.168, 3.968, 1.112], [8.292, 2.628, 5.752], [7.584, 1.132, 8.192], [7.983, 6.002, 1.295], [7.442, 4.234, 9.975], [3.518, 3.193, 5.218], [1.183, 7.381, 6.668], [3.387, 7.517, 5.542], [1.286, 9.822, 4.48], [0.959, 5.174, 8.708], [10.172, 7.236, 8.816], [0.617, 10.625, 10.659], [1.596, 5.177, 5.029], [3.287, 6.715, 8.592], [7.742, 8.649, 2.234], [0.87, 2.59, 0.647], [8.312, 0.628, 2.603], [5.489, 5.974, 10.194], [2.785, 3.785, 2.702], [6.969, 2.414, 1.163], [5.493, 8.502, 7.013], [5.717, 8.96, 4.163], [4.784, 0.158, 8.133], [9.493, 3.271, 8.306], [4.829, 8.806, 9.939], [9.798, 5.483, 6.648], [4.652, 1.704, 2.827], [7.671, 7.461, 10.074], [1.481, 8.558, 1.743], [10.154, 0.924, 6.962], [10.788, 7.583, 4.139], [0.926, 5.829, 0.535]], "O": [[9.825, 4.27, 0.073], [0.175, 4.397, 2.607], [3.234, 4.448, 10.165], [2.996, 9.245, 7.778], [5.849, 4.652, 6.144], [0.993, 1.677, 8.994], [8.826, 9.637, 4.482], [1.294, 8.038, 10.096], [5.757, 6.891, 2.658], [8.963, 9.755, 9.002], [10.344, 9.866, 2.513], [9.478, 8.153, 6.536], [2.171, 1.368, 3.957], [7.394, 10.822, 10.836]], "Si": [[10.445, 6.918, 7.14], [7.18, 5.864, 10.646], [2.183, 3.959, 6.039], [0.758, 1.674, 7.373], [2.69, 5.077, 8.738], [2.799, 7.623, 7.187], [1.649, 4.834, 3.323], [0.576, 6.518, 9.825], [4.309, 7.231, 9.94], [10.627, 4.35, 7.563], [8.95, 3.397, 9.902], [5.833, 2.887, 2.403], [0.272, 1.383, 10.507], [4.689, 8.757, 5.472], [7.998, 1.122, 1.049], [6.212, 3.237, 10.684], [5.004, 9.318, 8.389], [2.348, 0.081, 4.973], [6.787, 7.8, 3.51], [0.53, 9.088, 0.388], [9.258, 8.048, 4.899], [0.644, 8.929, 3.251], [4.564, 3.562, 6.528], [8.348, 7.607, 1.003], [8.743, 9.894, 2.825], [8.845, 1.988, 7.234], [0.366, 4.171, 0.916], [3.356, 2.497, 3.612], [5.867, 1.544, 8.221], [6.772, 3.267, 5.506], [1.994, 6.919, 1.46], [8.294, 0.318, 9.505], [3.468, 10.769, 7.1], [9.091, 8.227, 9.668], [1.587, 6.953, 4.895], [4.325, 5.207, 0.352]], "Sr": [[0.433, 9.707, 7.964], [4.503, 5.53, 3.992], [4.757, 8.924, 1.664], [8.727, 4.988, 3.452], [3.28, 2.115, 0.372], [7.228, 6.562, 7.144], [10.294, 1.185, 4.344], [6.285, 0.477, 4.588]]}}, "run_times": ["melt and quench on the learned potential PET-MAD-S 1.6 (with VASP's single points, to correct its pressure), 6 runs (98 to 102 atoms): 6,784 to 7,809 s each on 4 vCPUs (AMD EPYC).", "r²SCAN+rVV10 relaxation in VASP, 6 runs (98 to 102 atoms): 179 to 3,213 s each on 16 vCPUs (AMD EPYC, Intel Xeon).", "r²SCAN response to a field in VASP, 4 runs (98 to 102 atoms): 691 to 1,503 s each on 16 vCPUs (AMD EPYC, Intel Xeon).", "r²SCAN+rVV10 force constants in VASP, 4 runs (98 to 102 atoms): 398 to 763 s each on 16 vCPUs (AMD EPYC).", "r²SCAN+rVV10 elastic constants in VASP, 6 runs (98 to 102 atoms): 616 to 1,076 s each on 16 vCPUs (AMD EPYC, Intel Xeon).", "HSE06 levels in VASP, 4 runs (98 to 102 atoms): 92 to 178 s each on 16 vCPUs (AMD EPYC, Intel Xeon).", "r²SCAN optical spectrum in VASP, 4 runs (98 to 102 atoms): 525 to 681 s each on 16 vCPUs (AMD EPYC)."]}